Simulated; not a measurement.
{"formula": "CH3LaO7S", "space_group": "P4_3", "property": "refractive index and optical absorption", "method": {"name": "r²SCAN+rVV10 by independent particles, moved to HSE06's gap, without excitons, local fields, phonons or spin–orbit coupling", "program": "dft", "known_error": "In our tests on 54 crystals with direct gaps over 1.2 eV, it missed the refractive index measured below the gap by 3% on average, while Abbe numbers were about a quarter too high, and absorption near the edge was often only half the measured."}, "notes": ["r²SCAN+rVV10 misplaces the f levels of La, so the transitions from or to them are unreliable.", "The onsets share the error of HSE06's gap. In our tests on 19 crystals other than halides to which it gave over 6 eV, HSE06 missed the measured gap, mostly an edge of absorption, by 0.65 eV on average, and was usually too narrow.", "The remaining notes are on the crystal's structure and ground state.", "The gap in r²SCAN+rVV10 is typically 20 to 30% too narrow, by our tests."], "values": {"refractive_index_at_long_wavelengths": 1.66, "electronic_permittivity": 2.74, "refractive_index_at_589_nm": 1.67, "refractive_index_at_589_nm_by_polarisation": {"across c": 1.68, "along c": 1.65}, "birefringence_at_long_wavelengths": 0.023, "birefringence_at_589_nm": 0.025, "abbe_number": 66, "onset_of_direct_absorption_at_1_per_μm_eV": 6.69, "onset_above_band_gap_eV": 0.19, "onset_of_direct_absorption_at_10_per_μm_eV": 7.07, "direct_absorption_at_589_nm_per_μm": 0, "efficiency_of_an_ideal_solar_cell_0.5_μm_thick_by_direct_absorption_percent": 0.0}, "structure": {"cell": {"a": 6.938, "c": 11.735}, "sites": [["La", "4a", 0.104, 0.3474, 0], ["H", "4a", -0.0042, 0.8268, 0.9583], ["H", "4a", 0.1768, 0.589, 0.7733], ["H", "4a", 0.3738, 0.5299, 0.8225], ["C", "4a", 0.0829, 0.8363, 0.0361], ["S", "4a", 0.2605, 0.3828, 0.3101], ["O", "4a", 0.0011, 0.8656, 0.3211], ["O", "4a", 0.1348, 0.4685, 0.3971], ["O", "4a", 0.1445, 0.3124, 0.2129], ["O", "4a", 0.1275, 0.6854, 0.0888], ["O", "4a", 0.2161, 0.6369, 0.6096], ["O", "4a", 0.24, 0.5548, 0.8443], ["O", "4a", 0.399, 0.5326, 0.2713]], "relaxed_in": "r²SCAN+rVV10", "starting_structure": "a measured one from the Crystallography Open Database"}, "ground_state": {"method": "r²SCAN+rVV10", "program": "dft", "energy_above_hull_meV_per_atom": 29, "magnetic_order": "none"}, "notes_on_the_results": {"notes": ["Every transition is moved up by 1.51 eV, which makes the least direct gap 6.50 eV, as in HSE06. That is also its band gap.", "The transition across r²SCAN+rVV10's least direct gap, at M, is forbidden or nearly so: its Kane energy 2|p|²/m is under 0.01 eV. The first transition at that point whose mean Kane energy is 1 eV or more lies 1.34 eV higher.", "Some polarisation reaches 1 per μm at 6.67 eV, and at 6.92 eV all of them do, a spread of 0.24 eV. By axis, it is first reached at 6.67 eV across c and 6.92 eV along c.", "Up to 13 eV, the mean ε₂, smoothed by 0.1 eV, has peaks of 1.1 at 7.4 eV, 1.6 at 8.1 eV, 1.5 at 8.9 eV and 3.4 at 12.0 eV."]}, "run_times": {"this_property": ["HSE06 single point with band energies (52 atoms, 8 k-points, bands at 3 k-points): 31 s on 16 vCPUs (AMD EPYC).", "r²SCAN+rVV10 single point with independent-particle optics (52 atoms, 36 k-points, 18-point k-mesh for the optics, 312 bands, k·p interpolation between the k-points): 52 s on 16 vCPUs (AMD EPYC).", "r²SCAN+rVV10 single point with independent-particle optics (52 atoms, 36 k-points, 1 k-point for the optics, 136 empty bands): 23 s on 16 vCPUs (AMD EPYC).", "Together these used 28 vCPU-minutes."]}}